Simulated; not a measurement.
{"formula": "Ag2MgSiSe4", "space_group": "I-42m", "property": "lattice thermal conductivity", "of": {"temperature_K": 300}, "method": {"name": "the phonons' Boltzmann equation with three-phonon, four-phonon and isotope scattering, and wave-like tunnelling between branches, on forces from r²SCAN+rVV10", "program": "The DFT code, phono3py 4.13 and FourPhonon 1.3, with our own scripts for the force constants", "known_error": "In our test of r²SCAN near 300 K on 7 crystals with such strongly damped phonons, it was typically a factor of 1.4 from the measured value, and mostly too low."}, "notes": ["The crystal is taken as perfectly ordered, and any mixing of its elements on one kind of site, as in a solid solution, would usually lower the conductivity, and greatly if their masses differ widely.", "The conductivity is a mean over directions, for the perfect lattice as it is at 0 K, whether or not that survives to this temperature.", "The force constants were fitted to the forces in 140 randomly displaced supercells, with Born charges found by perturbation theory with r²SCAN.", "The strongest bonds set the cubic forces' share, which says little of a loosely held atom.", "The carriers' medians are weighted by the heat that each mode carries, and that of the free path needn't be the product of the other two. These medians follow whichever modes still carry the heat, so more scattering can raise them.", "Branches are counted from the lowest at each wavevector.", "The phonons' mesh has 1,210 wavevectors, and a listed mode's share of the heat is that of all its equivalent wavevectors together. The modes nearest Γ also stand for the longer waves that the mesh misses, so their shares, and those of the lowest frequencies, depend on the mesh. The four-phonon rates are sampled at random, so the lifetime and share of a mode that is scattered mostly that way can be far off.", "Tunnelling between branches is in the conductivity, and is left out of the shares of the heat and of the medians.", "The grains' walls are taken to scatter every phonon. The values by axis within one grain have the bulk crystal's tunnelling.", "Wavevectors q are in the reciprocal axes of the conventional cell.", "The remaining notes are on the crystal's structure and ground state.", "r²SCAN+rVV10 puts Cu's and Ag's filled d levels too high, so such a compound's gap is typically 0.6 to 1.1 eV too narrow, and can close."], "caution": "Some of these results are doubtful; see the notes after them.", "structure": {"cell": {"a": 5.743, "c": 12.034}, "sites": [["Ag", "4d", 0, 0.5, 0.25], ["Mg", "2a", 0, 0, 0], ["Si", "2b", 0, 0, 0.5], ["Se", "8i", 0.2267, 0.2267, 0.3874]], "relaxed_in": "r²SCAN+rVV10", "starting_structure": "a calculated one, made by putting other elements into a structure from the Materials Project or the Crystallography Open Database and relaxing it with the learned potential PET-OMat"}, "values": {"conductivity_W_per_m_K": 0.67, "conductivity_by_axis_W_per_m_K": {"a": 0.76, "b": 0.76, "c": 0.47}, "isotopically_pure_conductivity_W_per_m_K": 0.68, "conductivity_in_100_nm_grains_W_per_m_K": 0.6, "conductivity_by_axis_within_one_100_nm_grain_W_per_m_K": {"a": 0.69, "b": 0.69, "c": 0.42}, "frequency_below_which_heat_is_carried_in_100_nm_grains_cm-1": {"50%": 61, "90%": 166}, "percent_of_heat_by_the_lowest_three_branches_in_100_nm_grains": 41, "lattice_thermal_diffusivity_mm2_per_s": 0.43, "isochoric_heat_capacity_MJ_per_m3_K": 1.55, "heat_carriers": {"median_free_path_nm": 3.5, "median_speed_km_per_s": 1.6, "median_lifetime_ps": 1.8, "percent_of_heat_capacity_that_carries_half_the_heat": 2.3}, "frequency_below_which_heat_is_carried_cm-1": {"50%": 45, "90%": 145}, "percent_of_heat_by_frequency_cm-1": {"0 to 50": 52, "50 to 100": 29, "100 to 150": 9, "150 to 200": 2, "200 to 250": 0, "250 to 300": 3, "over 300": 4}, "percent_of_heat_by_branch": {"1": 9, "2": 22, "3": 16, "4": 1, "5": 3, "6": 3, "7 to 24": 45}, "modes_that_carry_the_most_heat": [{"branch": 2, "at": "q = (1/11, 0, 0)", "equivalent_wavevectors": 4, "frequency_cm-1": 9, "speed_km_per_s": 2.0, "lifetime_ps": 49, "percent_of_heat": 5.0}, {"branch": 3, "at": "q = (1/11, 0, 0)", "equivalent_wavevectors": 4, "frequency_cm-1": 19, "speed_km_per_s": 3.2, "lifetime_ps": 16, "percent_of_heat": 4.1}, {"branch": 3, "at": "q = (0, 0, 1/5)", "equivalent_wavevectors": 2, "frequency_cm-1": 21, "speed_km_per_s": 3.8, "lifetime_ps": 16, "percent_of_heat": 3.3}, {"branch": 1, "at": "q = (1/11, 0, 1/5)", "equivalent_wavevectors": 8, "frequency_cm-1": 10, "speed_km_per_s": 1.2, "lifetime_ps": 33, "percent_of_heat": 2.2}, {"branch": 2, "at": "q = (1/11, 1/11, 0)", "equivalent_wavevectors": 4, "frequency_cm-1": 16, "speed_km_per_s": 2.1, "lifetime_ps": 20, "percent_of_heat": 1.9}, {"branch": 1, "at": "q = (1/11, 1/11, 0)", "equivalent_wavevectors": 4, "frequency_cm-1": 9, "speed_km_per_s": 1.2, "lifetime_ps": 58, "percent_of_heat": 1.8}, {"branch": 3, "at": "q = (1/11, 0, 1/5)", "equivalent_wavevectors": 8, "frequency_cm-1": 28, "speed_km_per_s": 2.9, "lifetime_ps": 4.8, "percent_of_heat": 1.8}, {"branch": 2, "at": "q = (2/11, 1/11, 1/5)", "equivalent_wavevectors": 16, "frequency_cm-1": 20, "speed_km_per_s": 1.7, "lifetime_ps": 8.7, "percent_of_heat": 1.8}], "heat_capacity_weighted_anharmonic_linewidth_percent_of_frequency": 7.8, "cubic_forces_at_classical_thermal_displacements_percent_of_harmonic": 22, "four_phonon_percent_of_heat_carrying_phonons_scattering": 30, "tunnelling_percent_of_conductivity": 26}, "ground_state": {"method": "r²SCAN+rVV10", "program": "dft", "energy_above_hull_meV_per_atom": 55, "magnetic_order": "none"}, "notes_on_the_results": {"notes": ["The conductivity would be 36% higher without four-phonon scattering, and unchanged in the relaxation-time approximation.", "Our own correction for the longest sound waves, which phono3py's mesh samples poorly, gives 7% of the conductivity.", "Tunnelling isn't calculated again for the mean values without four-phonon scattering, with one isotope of each element and in grains, but is held at 0.18 W/(m K).", "By the fitted force constants, the lowest optical mode at Γ is 35 cm⁻¹, moving the atoms mostly perpendicular to c, with 47% of its kinetic energy on Se, 41% on Ag and 10% on Mg; and the lowest mode of the waves that double the cell, at the zone-boundary point q = (0, 0, 1), is 20 cm⁻¹, with 68% of its kinetic energy on Ag and 32% on Se. Under 40 cm⁻¹ the fit can be off by tens of cm⁻¹, and can hide a weak instability.", "At 300 K its phonons are strongly damped. Heat then also shifts their frequencies, which is left out, and can change the value by a third or more.", "A separate calculation of its harmonic spectrum, by frozen waves, found no imaginary mode at its own wavevectors."]}, "run_times": {"this_property": ["Drawing of randomly displaced supercells: 2 s on 4 vCPUs (AMD EPYC).", "r²SCAN+rVV10 single point, 116 runs: from 9 s (32 atoms, 2×2×2 k-mesh) to 27 s (40 atoms, 16 k-points) on 16 vCPUs, summing to 29 min.", "r²SCAN+rVV10 single point, 28 runs (24 atoms): from 15 s (9 k-points) to 37 s (12 k-points) on 4 vCPUs, summing to 10 min.", "r²SCAN DFPT permittivity and Born charges with their ground state (8 atoms, 147 k-points, further k-points of its own for the field's response): 32 s on 16 vCPUs (AMD EPYC).", "phono3py and FourPhonon, phonon Boltzmann transport with three-phonon scattering and randomly sampled four-phonon processes, after a fit of force constants to given forces (8 atoms, 1,210 three-phonon q-points): 2.4 min on 16 vCPUs (Intel Xeon).", "Together these used 9.1 vCPU-hours."]}}